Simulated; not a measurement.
{"material": "amorphous Al₀.₉Hf₀.₁O₁.₅₅ on InGaAs₂", "family": "amorphous insulators on silicon, germanium and other cubic channels", "design": {"channel": "InGaAs2", "host": "Al", "guest": "Hf", "share": 0.1, "nitrogen": 0}, "what": "band alignment of amorphous Al₀.₉Hf₀.₁O₁.₅₅ and InGaAs₂(001), as the mean of 10 stacks", "method": "A stack is periodic, with two abrupt interfaces on InGaAs₂(001), and has no native oxide, interlayer or hydrogen. No fixed charge is added. Both of the channel's faces end in Ga and In. The insulator has just enough extra anions to take the electrons of the faces' cut bonds. The channel is an unstrained, ordered cell of eight atoms, and not a random alloy. The insulator was melted and quenched between the faces by the learned potential PET-MAD, with every mass set to 25 u, under restraints that keep the channel whole, its back bonds free of anions, the anions apart and the film unpolarised. Then r²SCAN relaxed it for up to about eight steps at one k-point, with the channel's inner planes held, and lined up the two sides by the potentials at their atoms. The insulator's edges are medians over 6 cells of the glass alone, which PET-MAD quenched and r²SCAN relaxed. They are from PBE0 with 1/ε∞ of exact exchange, in one snapshot of PET-MAD's zero-point and 300 K vibrations. The channel's edges are HSE06's at r²SCAN's lattice, with the valence edge raised as spin–orbit coupling raises r²SCAN's. The code is our DFT code, but for the channel's lattice and spin–orbit shift and the glass's ε∞, which are VASP's. VASP is version 6.6.1, in our patched build r9 for the channel, and our patched build r10 for the permittivity. Stacks and cells of the glass are tested by their structures, with limits of our own, and those that fail are left out of the means. A stack fails if no chain of bonds leads through its insulator, if it holds a molecule of N₂, or if it partly crystallised. A cell of the glass fails for either of the last two reasons, and also counts as partly crystallised if neighbouring cations' bond-order vectors q₆ overlap by over 0.5 on average. One with a bond between two anions is also run in r²SCAN on 2×2×2 k-points, and fails unless it has a gap of at least 0.5 eV there. Any that fail several tests are counted under only one. The method's own check against measurements was made without these tests. PET-MAD gives forces in two ways, as the gradient of its energy and by a quicker direct prediction, which needn't agree with it. The glass alone was quenched with the gradient. The stacks, and the glasses in the method's own check against measurements, were quenched with the direct forces. On average, the middles of the stacks' films are 89% as dense as the glass. The optical permittivity is from r²SCAN in VASP.", "check_against_measurements": {"summary": "This method failed its check, against internal photoemission from one group on 12 channels and photoemission from seven groups on silicon. Between channels, a change in the insulator's conduction edge over the channel's valence edge was 0.68 eV off (root mean square), where 0.5 was allowed and predicting no change gives 0.70. A change of insulator was 0.69 eV off for electrons, against 0.64, and 0.87 for holes, against 0.92. Without silica, both were about twice as far off as predicting no change. Against internal photoemission, the conduction edges of insulators other than silica lay 0.5 eV too low on silicon, on average, and 0.5 eV too high on germanium. Barriers for holes were 0.7 eV too high on average, and Al₂O₃'s and HfO₂'s on silicon 0.9 to 2.3 eV too high. Nine of the alloy channels weren't compared, SiGe among them. The channel's gap, which the barrier for electrons subtracts, is unchecked, as are the density, the permittivity and the bonds.", "properties": {}}, "caveats": ["The potential feels no long-range field, and it sets where the ions near the interface end up, and so the interface's dipole. Melting eight pairs again in r²SCAN moved their mean barriers by up to 0.7 eV, and the standard errors leave that out.", "A stack has a gap if r²SCAN gives it over 0.3 eV at its one k-point. The others are averaged in, and the mean is unsound if they are the majority.", "By our own rule, a cell is partly crystallised if its cations' strongest Bragg peak is over half a perfect crystal's. Glassy ones have 0.15 to 0.4 of it, and some lie between.", "The hybrid's gaps of these glasses can miss those of real films by about 2 eV either way. Silica's is 9.9 eV against a measured 8.9 (Afanas'ev and Stesmans, 2000)."], "against_photoemission": "This very pair wasn't compared. In the check's Al₂O₃ on InGaAs₂, the insulator's conduction edge over the channel's valence edge is 0.27 eV below one group's measured value, and the barrier for holes is 1.33 eV above what follows from that group's gap of the insulator. This design may miss by another amount.", "percent_of_stacks_with_a_gap": 100.0, "channel_gap_ev": 0.52, "values": {"electron_barrier_ev": 2.968, "hole_barrier_ev": 3.509, "insulator_gap_ev": 6.997, "density_g_cm3": 3.883, "optical_permittivity": 2.891}, "standard_errors_of_sampling": {"electron_barrier_ev": 0.12, "hole_barrier_ev": 0.134, "insulator_gap_ev": 0.044, "density_g_cm3": 0.053, "optical_permittivity": 0.033}, "standard_deviation_between_stacks_ev": 0.362, "with_the_glass_edges_from": {"r2scan": {"electron_barrier_ev": 2.235, "hole_barrier_ev": 1.806}, "hse06": {"electron_barrier_ev": 2.455, "hole_barrier_ev": 2.649}, "dielectric_dependent_pbe0_at_rest": {"electron_barrier_ev": 3.091, "hole_barrier_ev": 3.694}}, "tests_of_the_structures": {"stacks": {"calculated": 10, "passed": 10}, "cells_of_the_glass": {"calculated": 6, "passed": 6}}, "definitions": "The barrier for holes is the channel's valence edge less the insulator's, and that for electrons is the insulator's conduction edge less the channel's. By our own rule, the glass's valence edge passes over one filled level for every 20 anions, which in oxides usually puts it 0.2 to 0.7 eV under the highest, and with nitrogen can put it further. Its conduction edge passes over up to as many empty levels that are spread over fewer than ten atoms.", "run_times": ["r²SCAN and HSE06 on the channel's crystal in our DFT code (8 atoms): 279 s on 16 vCPUs (AMD EPYC).", "melt and quench of the insulator on the channel with PET-MAD, 10 runs (263 atoms): 598 to 1,430 s each on 16 vCPUs (AMD EPYC, Intel Xeon).", "r²SCAN relaxation of the stack in our DFT code, 10 runs (263 atoms): 203 to 567 s each on 16 vCPUs (AMD EPYC, Intel Xeon).", "melt, quench and vibrations of the glass with PET-MAD, on its energy's gradient, 6 runs (120 atoms): 5,559 to 5,728 s each on 4 vCPUs (AMD EPYC).", "r²SCAN relaxation of the glass in our DFT code, 6 runs (120 atoms): 136 to 316 s each on 16 vCPUs (AMD EPYC, Intel Xeon).", "levels of the glass in our DFT code, once with HSE06 and twice with dielectric-dependent PBE0, 6 runs (120 atoms): 265 to 451 s each on 16 vCPUs (AMD EPYC, Intel Xeon)."]}